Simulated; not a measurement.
{"formula": "Ag5(PO4)Te", "space_group": "P4/nmm", "property": "electronic permittivity and Born charges", "method": {"name": "HSE06 perturbation theory, with the ions held, on the structure from r²SCAN", "program": "dft", "known_error": "In our tests of HSE06 on 19 crystals without moments, the electronic permittivity was typically 2% from the measured one, and at worst 35% too low."}, "notes": ["Those differ slightly, which adds to the error of any difference between the runs, and can by itself fail a check.", "The indices and the reflectance, at normal incidence, hold well below the gap and above the vibrations, and the polarisability is by Clausius and Mossotti's relation. A single permittivity is a mean over directions, and the single index and the reflectance follow from the mean electronic permittivity. The principal indices are listed lowest first, and the birefringence is their spread.", "Tensors have x along a and y in the plane of a and b, and a Born tensor is that of the atom at its site's listed position, with a row for each direction of the field. An element's sites are numbered in the structure's order.", "The structure's stability wasn't tested in HSE06.", "The values leave out spin–orbit coupling.", "The remaining notes are on the crystal's structure and ground state.", "r²SCAN puts Cu's and Ag's filled d levels too high, so such a compound's gap is typically 0.8 to 1.5 eV too narrow, and can close."], "caution": "Some of these results are doubtful; see the notes after them.", "structure": {"origin_choice": 2, "cell": {"a": 6.986, "c": 7.387}, "sites": [["Ag", "2c", 0.25, 0.25, 0.0347], ["Ag", "8j", 0.0283, 0.0283, 0.2982], ["P", "2a", 0.75, 0.25, 0], ["O", "8i", 0.25, 0.5673, 0.8807], ["Te", "2c", 0.25, 0.25, 0.5112]], "relaxed_in": "r²SCAN", "starting_structure": "a calculated one from the Materials Project"}, "values": {"electronic_permittivity": 5.89, "refractive_index": 2.43, "principal_refractive_indices": [2.294, 2.49, 2.49], "birefringence": 0.195, "reflectance_below_the_gap": 0.173, "electronic_polarisability_Å3_per_formula_unit": 26.7, "electronic_permittivity_tensor": [[6.2, 0, 0], [0, 6.2, 0], [0, 0, 5.26]], "born_charges_e": [{"site": "Ag1", "mean": 1.52, "tensor": [[1.4, 0, 0], [0, 1.4, 0], [0, 0, 1.75]]}, {"site": "Ag2", "mean": 1.23, "tensor": [[1.27, 0.2, 0.13], [0.2, 1.27, 0.13], [0.2, 0.2, 1.14]]}, {"site": "P", "mean": 3.63, "tensor": [[3.59, 0, 0], [0, 3.59, 0], [0, 0, 3.72]]}, {"site": "O", "mean": -2.19, "tensor": [[-1.86, 0, 0], [0, -2.38, -0.68], [0, -0.53, -2.34]]}, {"site": "Te", "mean": -1.27, "tensor": [[-1.59, 0, 0], [0, -1.59, 0], [0, 0, -0.64]]}]}, "ground_state": {"method": "r²SCAN", "program": "dft", "energy_above_hull_meV_per_atom": 0, "magnetic_order": "none"}, "notes_on_the_results": {"notes": ["The field's k-mesh was a little too coarse. So HSE06's response is corrected by two thirds of the change that r²SCAN shows from that mesh to a converged one, since HSE06's electronic permittivity changed by about that share in our tests. Uncorrected, the mean electronic permittivity is 5.73.", "Where the gap without exact exchange is narrow or closed, as it is here, HSE06's electronic permittivity can be far off."]}, "run_times": {"this_property": ["HSE06 single point (22 atoms, 36 k-points): 55 s on 16 vCPUs (AMD EPYC).", "HSE06 DFPT permittivity and Born charges with their ground state (22 atoms, 36 k-points): 18 min on 32 vCPUs (AMD EPYC).", "r²SCAN DFPT permittivity and Born charges with their ground state (22 atoms, 36 k-points): 2.8 min on 16 vCPUs (AMD EPYC).", "r²SCAN DFPT permittivity and Born charges with their ground state (22 atoms, 5×5×5 k-mesh, 8×8×8 k-mesh for the density and further k-points of its own for the field's response): 5.2 min on 16 vCPUs (AMD EPYC).", "Together these used 12 vCPU-hours."]}}